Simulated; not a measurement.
{"formula": "Cu3Mg2SbO6", "space_group": "R-3c", "property": "Seebeck coefficient against doping and temperature", "of": {"carriers": "electrons"}, "method": {"name": "Boltzmann equation at a constant relaxation time, on HSE06's bands with spin–orbit coupling, as our own script fitted them to its levels and r²SCAN's", "program": "The DFT code and BoltzTraP2 26.3.1", "known_error": "In our only tests with gaps over 1 eV in r²SCAN, on three oxides and TiCoSb, whose gaps reach 2.2 eV, it fell short of all 14 measured coefficients, typically by a third. Our checks add no k-points between the lines that a note describes, so a value can occasionally be off by several times what they show, above all where many bands cross near an edge, as in a supercell."}, "notes": ["Each mass is that of one parabolic band with as many electrons and the same conductivity or Seebeck coefficient.", "The values without an axis are for grains of all orientations side by side.", "While one sign of carrier conducts, the coefficient depends on how the relaxation time changes with energy, and not on its length. The second set of values has scattering in proportion to the density of states, which in doped crystals missed measurements by more, nearly always falling short, and sometimes had the wrong sign.", "The highest power factor is sought among the dopings of 10¹⁷ to 10²¹ per cm³ that give the coefficient the carriers' own sign, and leave the Fermi level within 0.5 eV of the gap.", "Doping only moves the Fermi level in the static crystal's bands, which is crude at 10²¹ per cm³. Phonon drag and polarons are left out, and whether the crystal can be so doped or so heated isn't calculated.", "The remaining notes are on the crystal's structure and ground state.", "r²SCAN puts Cu's and Ag's filled d levels too high, so such a compound's gap is typically 0.8 to 1.5 eV too narrow, and can close."], "caution": "Some of these results are doubtful; see the notes after them.", "structure": {"cell": {"a": 5.351, "c": 34.383}, "sites": [["Cu", "18e", 0.3482, 0, 0.25], ["Mg", "12c", 0, 0, 0.1671], ["Sb", "6b", 0, 0, 0], ["O", "36f", 0.0012, 0.3203, 0.5299]], "relaxed_in": "r²SCAN", "starting_structure": "a calculated one from the Open Quantum Materials Database"}, "values": {"net_doping_per_cm3": [1e+18, 1e+19, 1e+20, 1e+21], "seebeck_coefficient_microvolt_per_K": {"300 K": [-432, -238, -83, null], "600 K": [-522, -325, -146, null], "900 K": [-575, -378, -190, null]}, "seebeck_coefficient_with_scattering_by_density_of_states_microvolt_per_K": {"300 K": [-388, -197, -55, null], "600 K": [-474, -278, -106, null], "900 K": [-525, -328, -144, null]}, "seebeck_coefficient_by_axis_microvolt_per_K": {"a": {"300 K": [-431, -238, -83, null], "600 K": [-521, -325, -145, null], "900 K": [-575, -378, -190, null]}, "c": {"300 K": [-433, -239, -84, null], "600 K": [-523, -327, -147, null], "900 K": [-576, -379, -191, null]}}, "conductivity_over_relaxation_time_1e18_per_ohm_m_s": {"300 K": [0.045, 0.45, 4.3, null], "600 K": [0.044, 0.44, 4.2, null], "900 K": [0.042, 0.42, 4.1, null]}, "conductivity_over_relaxation_time_by_axis_1e18_per_ohm_m_s": {"a": {"300 K": [0.041, 0.41, 3.9, null], "600 K": [0.039, 0.39, 3.8, null], "900 K": [0.038, 0.38, 3.7, null]}, "c": {"300 K": [0.053, 0.53, 5.2, null], "600 K": [0.052, 0.52, 5.1, null], "900 K": [0.051, 0.51, 5.0, null]}}, "fermi_level_above_the_conduction_band_bottom_eV": {"300 K": [-0.06, 0.0, 0.12, null], "600 K": [-0.18, -0.06, 0.1, null], "900 K": [-0.33, -0.14, 0.07, null]}, "conductivity_mass_in_electron_masses": {"300 K": [0.62, 0.63, 0.65, null], "600 K": [0.64, 0.65, 0.66, null], "900 K": [0.67, 0.67, 0.68, null]}, "seebeck_mass_in_electron_masses": {"300 K": [0.62, 0.62, 0.62, null], "600 K": [0.62, 0.62, 0.63, null], "900 K": [0.63, 0.63, 0.63, null]}, "highest_power_factor_over_relaxation_time_1e10_W_per_m_K2_s": {"300 K": 3.2, "600 K": 9.1, "900 K": 16}, "doping_at_that_power_factor_per_cm3": {"300 K": 4e+19, "600 K": 1e+20, "900 K": 2e+20}, "seebeck_coefficient_at_that_power_factor_microvolt_per_K": {"300 K": -135, "600 K": -133, "900 K": -141}, "gap_of_these_bands_eV": 2.5}, "ground_state": {"method": "r²SCAN", "program": "dft", "energy_above_hull_meV_per_atom": 0, "magnetic_order": "none"}, "notes_on_the_results": {"notes": ["The bands are r²SCAN's, corrected by a fit to HSE06's own levels at 34 k-points. Near the edges the fit misses a point that is left out of it by about 3 meV, on average.", "The bands have a gap of 2.50 eV, against a gap of 1.43 eV in r²SCAN with spin–orbit coupling.", "Within 0.3 eV of their bottom, the conduction bands have minima at Γ (one valley).", "The sums count the calculated bands' states within 1.2 eV of the band edges, with BoltzTraP2's limit on the Fermi function's argument (fd._FD_XMAX) set to 60. For the second set, our script finds the mean squared velocity at each energy in bins of 0.005 meV, on up to eight randomly shifted k-meshes.", "BoltzTraP2 interpolated the bands from 214 k-points that symmetry leaves distinct, and misses further points near the edges by about 2 meV. The crystal's lattice planes lie up to 11.5 Å apart, so each k-point near a band edge was put on a line of 16 across the zone, at right angles to those planes. As a check, the sums were repeated with lines of half as many, and with a Fourier series that is smoother from one line to the next, each time with other random shifts. That changes the given tables of Seebeck coefficients and conductivities by 2% or less, with a coefficient's size taken as at least 86 μV/K and at most 500.", "A null Seebeck coefficient at one doping is where the Fermi level would lie over 0.5 eV beyond the gap, which wasn't calculated."]}, "run_times": {"this_property": ["r²SCAN+SOC single point with band energies, 4 runs (24 atoms, 49 k-points): from 11 s (bands at 4 k-points) to 30 s (bands at 28 k-points) on 16 vCPUs, summing to 74 s.", "r²SCAN+SOC single point with band energies, 4 runs (24 atoms, 49 k-points): from 33 s (bands at 41 k-points) to 51 s (bands at 50 k-points) on 16 vCPUs (Intel Xeon), summing to 3.0 min.", "Gaussian-process model of a hybrid's correction to the bands, 3 runs: 1 to 3 s each on 4 vCPUs (AMD EPYC), summing to 6 s.", "HSE06+SOC single point with band energies, 5 runs (24 atoms, 16 k-points, bands at 6 k-points, light settings): 1.7 to 5.4 min each on 32 vCPUs, summing to 14 min.", "BoltzTraP2, band interpolation and Boltzmann transport, 3 runs (24 atoms, 6 bands): from 7 s to 9 s (both of those: 214 irreducible k-points) on 4 vCPUs (AMD EPYC), summing to 23 s.", "BoltzTraP2, band interpolation and search for valleys (24 atoms, 6 bands, 71 irreducible k-points): 2 s on 4 vCPUs (AMD EPYC).", "Together these used 8.5 vCPU-hours."]}}